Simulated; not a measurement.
{"formula": "V2Fe21B6", "space_group": "Fm-3m", "property": "magnetic ground state among collinear orders", "method": {"name": "r²SCAN", "program": "dft", "known_error": "On metals of V to Ni other than oxides and halides in our tests, it told rightly whether a magnet has a net moment or is an antiferromagnet in 82 of 96, made strong magnets' net moments 14% too large on average, and gave moments to 13 of 22 that have no magnetic order. Its competing phases and elements may have used any of our builds. Put on one zero, their energies agreed within 0.13 meV per atom in nine of ten, but about one magnetic run in fifty ended in another state."}, "notes": ["The moments are spins alone, and a site's is that within a sphere whose radius is about 0.4 of its atom's shortest bond.", "A label such as Fe1 counts that element's sites, in the structure's order.", "Moments that are too large can reverse the polarisation's sign, as they do in iron.", "r²SCAN puts the magnetic metals Cr, Fe and Co too low in energy beside many of their compounds, so one that has been made can seem unstable, most of all where that element is among its competing phases.", "In our tests r²SCAN made most magnetic metals' net moments too large, a few by over half. A weak moment can be several times too large, and even a large one may not be real."], "caution": "Some of these results are doubtful; see the notes after them.", "values": {"magnetic_order": "ferrimagnetic", "kind_of_order_is_decided_in_this_method": true, "net_moment_μB_per_formula_unit": 45.71, "magnetisation_T": 1.76, "site_moments_μB": {"V": -1.78, "Fe1": 3.07, "Fe2": 2.27, "Fe3": 2.57, "B": -0.21}, "spin_polarisation_at_fermi_level_percent": -27, "list_of_orders": [{"order": "the ground state's order (spins opposed in none of the Fe3–Fe3 pairs at 2.36 Å, all of the Fe2–V pairs at 2.43 Å and none of the Fe1–Fe3 pairs at 2.59 Å)", "energy_meV_per_magnetic_atom": 0}, {"order": "spins opposed in none of the Fe3–Fe3 pairs at 2.36 Å, all of the Fe2–V pairs at 2.43 Å and all of the Fe1–Fe3 pairs at 2.59 Å", "energy_meV_per_magnetic_atom": 49}, {"order": "spins opposed in none of the Fe3–Fe3 pairs at 2.36 Å, all of the Fe2–V pairs at 2.43 Å and 1/6 of the Fe1–Fe3 pairs at 2.59 Å", "energy_meV_per_magnetic_atom": 74}, {"order": "spins opposed in all of the Fe3–Fe3 pairs at 2.36 Å, all of the Fe2–V pairs at 2.43 Å and half of the Fe1–Fe3 pairs at 2.59 Å", "energy_meV_per_magnetic_atom": 216}]}, "structure": {"cell": {"a": 10.653}, "sites": [["V", "8c", 0.25, 0.25, 0.25], ["Fe", "4a", 0, 0, 0], ["Fe", "32f", 0.3817, 0.3817, 0.3817], ["Fe", "48h", 0, 0.1717, 0.1717], ["B", "24e", 0.2753, 0, 0]], "relaxed_in": "r²SCAN", "starting_structure": "a calculated one from the Alexandria database"}, "ground_state": {"method": "r²SCAN", "program": "dft", "energy_above_hull_meV_per_atom": 48}, "notes_on_the_results": {"notes": ["By their coarse meshes of k-points, the list's energies can be several meV off.", "The polarisation is averaged over about 0.1 eV, and is negative since it favours the minority spin.", "Spins are parallel out to 2.36 Å, and opposed in all of the Fe2–V pairs at 2.43 Å and in none of the Fe2–Fe2 pairs at 2.52 Å.", "This is the lowest state found from 88 collinear starts. The list's distances and energies, per V or Fe atom, are from rougher runs with fewer k-points, on the structure relaxed from parallel spins. Some spins of a parallel start turned over by themselves, so there is no relaxed parallel state to compare with. The list leaves out further states, from +114 up."]}}